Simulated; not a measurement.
{"formula": "TiCo4Zn3", "space_group": "I4/mmm", "property": "magnetic ground state among collinear orders", "method": {"name": "r²SCAN", "program": "dft", "known_error": "On metals of V to Ni other than oxides and halides in our tests, it told rightly whether a magnet has a net moment or is an antiferromagnet in 82 of 96, made strong magnets' net moments 14% too large on average, and gave moments to 13 of 22 that have no magnetic order. Its competing phases and elements may have used any of our builds. Put on one zero, their energies agreed within 0.13 meV per atom in nine of ten, but about one magnetic run in fifty ended in another state."}, "notes": ["The moments are spins alone, and a site's is that within a sphere whose radius is about 0.4 of its atom's shortest bond.", "r²SCAN puts the magnetic metals Cr, Fe and Co too low in energy beside many of their compounds, so one that has been made can seem unstable, most of all where that element is among its competing phases.", "Plain r²SCAN's moments in the antiferromagnetic metals that we tested were about right where the measured ones are large, but 1 to 2 μB too high where those are about 2 μB or less. Plain r²SCAN also gives moments, small or large, to many metals that have no magnetic order."], "caution": "Some of these results are doubtful; see the notes after them.", "values": {"magnetic_order": "antiferromagnetic", "kind_of_order_is_decided_in_this_method": true, "net_moment_μB_per_formula_unit": 0.0, "site_moments_μB": {"Co": [1.32, -1.32]}, "list_of_orders": [{"order": "the ground state's order (spins opposed in all of the Co–Co pairs at 2.82 Å and 2/5 at 2.91 Å)", "energy_meV_per_magnetic_atom": -92}, {"order": "spins opposed in all of the Co–Co pairs at 2.82 Å and 1/5 at 2.91 Å", "energy_meV_per_magnetic_atom": -81}, {"order": "spins opposed in all of the Co–Co pairs at 2.82 Å and 4/5 at 2.91 Å", "energy_meV_per_magnetic_atom": -64}, {"order": "spins opposed in all of the Co–Ti pairs at 2.52 Å, all of the Co–Co pairs at 2.82 Å and none at 2.91 Å (0.5 μB on Ti)", "energy_meV_per_magnetic_atom": -32}, {"order": "Co opposed to Ti (spins opposed in all of the Co–Ti pairs at 2.52 Å, none of the Co–Co pairs at 2.82 Å and none at 2.91 Å) (0.5 μB on Ti)", "energy_meV_per_magnetic_atom": 0}]}, "structure": {"cell": {"a": 4.116, "c": 11.433}, "sites": [["Ti", "2a", 0, 0, 0], ["Co", "8g", 0, 0.5, 0.1268], ["Zn", "2b", 0, 0, 0.5], ["Zn", "4e", 0, 0, 0.2518]], "relaxed_in": "r²SCAN", "starting_structure": "a calculated one from the Alexandria database"}, "ground_state": {"method": "r²SCAN", "program": "dft", "energy_above_hull_meV_per_atom": 82}, "notes_on_the_results": {"notes": ["By their coarse meshes of k-points, the list's energies can be several meV off.", "Spins are opposed in all of the Co–Co pairs at 2.82 Å and in 2/5 at 2.91 Å.", "This is the lowest state found from 26 collinear starts. The list's distances and energies, per Co, are from rougher runs with fewer k-points, on one structure close to the final one. With the two compared states relaxed and with the full k-points, this state lies 70 meV per Co below the state that parallel spins led to. Some spins of a parallel start turned over by themselves, so there is no relaxed parallel state to compare with. The list leaves out further states, from −48 up.", "In its magnetic order, a distortion strains the crystal by up to 2.1%, which is averaged out in the structure that is given."]}}